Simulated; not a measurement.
{"series": "Hyperfine couplings: oxygen vacancies in amorphous In–Ga–Zn oxides with In:Zn = 1:2", "what_changes": "Ga's share of the cations, and the rate of cooling where the members' names differ in it", "about": "These values are gathered from the members' own records, and the series may have further members that aren't given here. A pair of members is compared in the methods that have both. The methods disagree on it if two put it in opposite orders, each by more than any stated margin, and it's otherwise too close to tell if one is within that margin. Signs are counted likewise. A percentage is null where the mean size is within the margin. Agreement between methods doesn't show that they're right.", "quantities": [{"quantity": "the mean over a film of the standard deviation of the whole ESR pattern at charge +1, in mT", "methods_and_checks": ["Plane-wave PAW DFT in VASP 6.6.1, with the potentials In_d, Ga_d_GW, Zn, O and H, at 450 eV, in a periodic amorphous cell of about 72 metal atoms, made self-consistent at the one k-point (¼, ¼, ¼). Each run begins with a rough one in PBEsol, which in a charged cell gives a BRMIX warning, as it starts from neutral atoms. Every run is a single point at a structure that r²SCAN relaxed in our DFT code, in a cell that a learned potential had quenched. A defect's structure is a minimum from a search about one site. It needn't be the lowest there, nor its charge the stable one. The cell has one defect for about 100 O, and a uniform background cancels any charge. Its O are matched to the perfect film's by the least movement, which also names any vacant site, and a distance from the defect is from the nearest of that site and its H. r²SCAN and LAK are meta-GGAs, and HSE06 is a screened hybrid. A hyperfine coupling, as ESR or ENDOR sees it, is between the cell's one unpaired electron and a nucleus, with the atoms at rest, scalar relativity and no spin–orbit coupling. It has an isotropic (Fermi contact) part and a dipolar one, and its principal values include both. The core's polarisation is included for O, and left out for the metals. The nuclear g-factors are 5.586 for ¹H, −0.758 for ¹⁷O, 1.231 for ¹¹⁵In, 1.344 for ⁶⁹Ga and 0.350 for ⁶⁷Zn, from PySCF's table. An atom's spin is that within its own sphere, so the atoms' spins add up to less than one, and H's small sphere holds only about 37% of a neutral H atom's. The spread is the share of the atoms over which the spin lies, by the participation ratio of their spins' sizes. The pattern's standard deviation is that in field of all the ESR lines together, resolved splittings included, from the couplings of all the cell's In, Ga and H, taken as those isotopes, over all directions, at a g of 2 and in a much greater field. It isn't one line's width, and where one nucleus gives most of it, ESR may see separate lines. In, Ga and Zn count as bonded to O within 2.65, 2.35 and 2.5 Å, and to H within 2.45, 2.2 and 2.25, and H to O within 1.3. Such a form is almost never the stable one, and many sites have none. Of about 2,100, 99% lay over the mean of the two neighbouring charges in HSE06, and a neutral H atom by 1.7 to 3.2 eV. In eight small radicals in r²SCAN, each element's largest principal values were on average within 3% of those of PySCF with all electrons. In another, whose spin lies in a p orbital of O, r²SCAN's isotropic part there was 50% too large, and HSE06's 4%. At a Zn with spin in its d shell, the core's term that is left out can exceed the isotropic coupling. In six defects' cells in r²SCAN, four k-points moved the largest isotropic coupling by at most 3%, though in three the gap closed, so a larger cell, which wasn't tried, might not hold the electron so. LAK's and HSE06's values are at r²SCAN's structure, and would differ at their own. No second code has repeated a film. Against the largest principal values at ten nuclei, of interstitial Zn in ZnSe, H in CaF₂, muonium in MgO and the radicals ZnH, GaO and InO, HSE06's median miss was 5%, with eight within 30%, which passes our bars of 15% and three quarters. r²SCAN's was 5%, and LAK's 6%. But the only Ga and In among them, in GaO and InO, were 46 and 68% too small in HSE06, 30 and 44% in r²SCAN, and 10 and 12% in LAK. We found no measured coupling of a vacancy, or in a film. Sites with no such form, which can be most of them, give no value. Two sites that lead to one form count once, and a quantity is over those that have it in all its methods. The methods share their atoms, so they can agree on a difference that is only the sample's scatter."], "members": [{"member": "In:Ga:Zn = 1:0:2, cooled at 10 K/ps", "note": "Over 17 values, with a standard error of about 25.2. In 12, the form is shallow in r²SCAN, and may ionise in a larger cell. In 3, the form lies over another that a wider search found at its site. In 1, the form relaxes to another structure in HSE06.", "r²SCAN": 180.8, "LAK": 182.1, "HSE06": 201.6}, {"member": "In:Ga:Zn = 1:1:2, cooled at 30 K/ps", "note": "Over 37 values, with a standard error of about 25.6. In 1, the form relaxes to another structure in HSE06. In 7, the form lies over another that a wider search found at its site. In 12, the form is shallow in r²SCAN, and may ionise in a larger cell.", "r²SCAN": 167.1, "LAK": 167.6, "HSE06": 181.0}, {"member": "In:Ga:Zn = 1:3:2, cooled at 10 K/ps", "note": "Over 36 values, with a standard error of about 23.2. In 8, the form lies over another that a wider search found at its site. In 3, the form is shallow in r²SCAN, and may ionise in a larger cell.", "r²SCAN": 147.0, "LAK": 146.7, "HSE06": 154.9}], "agreement": {"margin": 36.1, "all methods": {"on_each_member's_sign": {"agree": 3, "disagree": 0}, "on_each_pair's_order": {"agree": 0, "disagree": 0, "too_close_to_tell": 3}}, "LAK against r²SCAN": {"on_each_member's_sign": {"agree": 3, "disagree": 0}, "on_each_pair's_order": {"agree": 0, "disagree": 0, "too_close_to_tell": 3}, "mean_difference": 0.5, "mean_absolute_difference_as_percent_of_the_mean_size": 0.4, "mean_absolute_difference_in_changes_between_members_as_percent_of_their_mean_size": null}, "HSE06 against r²SCAN": {"on_each_member's_sign": {"agree": 3, "disagree": 0}, "on_each_pair's_order": {"agree": 0, "disagree": 0, "too_close_to_tell": 3}, "mean_difference": 14.2, "mean_absolute_difference_as_percent_of_the_mean_size": 8.6, "mean_absolute_difference_in_changes_between_members_as_percent_of_their_mean_size": null}}}, {"quantity": "the mean over a film of ¹¹⁵In's isotropic coupling at the metal with the most spin at charge +1, in MHz", "methods_and_checks": ["Plane-wave PAW DFT in VASP 6.6.1, with the potentials In_d, Ga_d_GW, Zn, O and H, at 450 eV, in a periodic amorphous cell of about 72 metal atoms, made self-consistent at the one k-point (¼, ¼, ¼). Each run begins with a rough one in PBEsol, which in a charged cell gives a BRMIX warning, as it starts from neutral atoms. Every run is a single point at a structure that r²SCAN relaxed in our DFT code, in a cell that a learned potential had quenched. A defect's structure is a minimum from a search about one site. It needn't be the lowest there, nor its charge the stable one. The cell has one defect for about 100 O, and a uniform background cancels any charge. Its O are matched to the perfect film's by the least movement, which also names any vacant site, and a distance from the defect is from the nearest of that site and its H. r²SCAN and LAK are meta-GGAs, and HSE06 is a screened hybrid. A hyperfine coupling, as ESR or ENDOR sees it, is between the cell's one unpaired electron and a nucleus, with the atoms at rest, scalar relativity and no spin–orbit coupling. It has an isotropic (Fermi contact) part and a dipolar one, and its principal values include both. The core's polarisation is included for O, and left out for the metals. The nuclear g-factors are 5.586 for ¹H, −0.758 for ¹⁷O, 1.231 for ¹¹⁵In, 1.344 for ⁶⁹Ga and 0.350 for ⁶⁷Zn, from PySCF's table. An atom's spin is that within its own sphere, so the atoms' spins add up to less than one, and H's small sphere holds only about 37% of a neutral H atom's. The spread is the share of the atoms over which the spin lies, by the participation ratio of their spins' sizes. The pattern's standard deviation is that in field of all the ESR lines together, resolved splittings included, from the couplings of all the cell's In, Ga and H, taken as those isotopes, over all directions, at a g of 2 and in a much greater field. It isn't one line's width, and where one nucleus gives most of it, ESR may see separate lines. In, Ga and Zn count as bonded to O within 2.65, 2.35 and 2.5 Å, and to H within 2.45, 2.2 and 2.25, and H to O within 1.3. Such a form is almost never the stable one, and many sites have none. Of about 2,100, 99% lay over the mean of the two neighbouring charges in HSE06, and a neutral H atom by 1.7 to 3.2 eV. In eight small radicals in r²SCAN, each element's largest principal values were on average within 3% of those of PySCF with all electrons. In another, whose spin lies in a p orbital of O, r²SCAN's isotropic part there was 50% too large, and HSE06's 4%. At a Zn with spin in its d shell, the core's term that is left out can exceed the isotropic coupling. In six defects' cells in r²SCAN, four k-points moved the largest isotropic coupling by at most 3%, though in three the gap closed, so a larger cell, which wasn't tried, might not hold the electron so. LAK's and HSE06's values are at r²SCAN's structure, and would differ at their own. No second code has repeated a film. Against the largest principal values at ten nuclei, of interstitial Zn in ZnSe, H in CaF₂, muonium in MgO and the radicals ZnH, GaO and InO, HSE06's median miss was 5%, with eight within 30%, which passes our bars of 15% and three quarters. r²SCAN's was 5%, and LAK's 6%. But the only Ga and In among them, in GaO and InO, were 46 and 68% too small in HSE06, 30 and 44% in r²SCAN, and 10 and 12% in LAK. We found no measured coupling of a vacancy, or in a film. Sites with no such form, which can be most of them, give no value. Two sites that lead to one form count once, and a quantity is over those that have it in all its methods. The methods share their atoms, so they can agree on a difference that is only the sample's scatter."], "members": [{"member": "In:Ga:Zn = 1:0:2, cooled at 10 K/ps", "note": "Over 12 values, with a standard error of about 192. In 9, the form is shallow in r²SCAN, and may ionise in a larger cell. In 2, the form lies over another that a wider search found at its site. In 1, the form relaxes to another structure in HSE06.", "r²SCAN": 2179.0, "LAK": 2232.0, "HSE06": 2438.0}, {"member": "In:Ga:Zn = 1:1:2, cooled at 30 K/ps", "note": "Over 15 values, with a standard error of about 321. In 3, the form lies over another that a wider search found at its site. In 4, the form is shallow in r²SCAN, and may ionise in a larger cell.", "r²SCAN": 3074.0, "LAK": 3137.0, "HSE06": 3374.0}, {"member": "In:Ga:Zn = 1:3:2, cooled at 10 K/ps", "note": "Over 10 values, with a standard error of about 276. In 2, the form lies over another that a wider search found at its site. In 2, the form is shallow in r²SCAN, and may ionise in a larger cell.", "r²SCAN": 3365.0, "LAK": 3329.0, "HSE06": 3609.0}], "agreement": {"margin": 454.0, "all methods": {"on_each_member's_sign": {"agree": 3, "disagree": 0}, "on_each_pair's_order": {"agree": 2, "disagree": 0, "too_close_to_tell": 1}}, "LAK against r²SCAN": {"on_each_member's_sign": {"agree": 3, "disagree": 0}, "on_each_pair's_order": {"agree": 2, "disagree": 0, "too_close_to_tell": 1}, "mean_difference": 26.7, "mean_absolute_difference_as_percent_of_the_mean_size": 1.8, "mean_absolute_difference_in_changes_between_members_as_percent_of_their_mean_size": 8.3}, "HSE06 against r²SCAN": {"on_each_member's_sign": {"agree": 3, "disagree": 0}, "on_each_pair's_order": {"agree": 2, "disagree": 0, "too_close_to_tell": 1}, "mean_difference": 268.0, "mean_absolute_difference_as_percent_of_the_mean_size": 9.3, "mean_absolute_difference_in_changes_between_members_as_percent_of_their_mean_size": 4.7}}}, {"quantity": "the mean over a film of ⁶⁷Zn's isotropic coupling at the metal with the most spin at charge +1, in MHz", "methods_and_checks": ["Plane-wave PAW DFT in VASP 6.6.1, with the potentials In_d, Ga_d_GW, Zn, O and H, at 450 eV, in a periodic amorphous cell of about 72 metal atoms, made self-consistent at the one k-point (¼, ¼, ¼). Each run begins with a rough one in PBEsol, which in a charged cell gives a BRMIX warning, as it starts from neutral atoms. Every run is a single point at a structure that r²SCAN relaxed in our DFT code, in a cell that a learned potential had quenched. A defect's structure is a minimum from a search about one site. It needn't be the lowest there, nor its charge the stable one. The cell has one defect for about 100 O, and a uniform background cancels any charge. Its O are matched to the perfect film's by the least movement, which also names any vacant site, and a distance from the defect is from the nearest of that site and its H. r²SCAN and LAK are meta-GGAs, and HSE06 is a screened hybrid. A hyperfine coupling, as ESR or ENDOR sees it, is between the cell's one unpaired electron and a nucleus, with the atoms at rest, scalar relativity and no spin–orbit coupling. It has an isotropic (Fermi contact) part and a dipolar one, and its principal values include both. The core's polarisation is included for O, and left out for the metals. The nuclear g-factors are 5.586 for ¹H, −0.758 for ¹⁷O, 1.231 for ¹¹⁵In, 1.344 for ⁶⁹Ga and 0.350 for ⁶⁷Zn, from PySCF's table. An atom's spin is that within its own sphere, so the atoms' spins add up to less than one, and H's small sphere holds only about 37% of a neutral H atom's. The spread is the share of the atoms over which the spin lies, by the participation ratio of their spins' sizes. The pattern's standard deviation is that in field of all the ESR lines together, resolved splittings included, from the couplings of all the cell's In, Ga and H, taken as those isotopes, over all directions, at a g of 2 and in a much greater field. It isn't one line's width, and where one nucleus gives most of it, ESR may see separate lines. In, Ga and Zn count as bonded to O within 2.65, 2.35 and 2.5 Å, and to H within 2.45, 2.2 and 2.25, and H to O within 1.3. Such a form is almost never the stable one, and many sites have none. Of about 2,100, 99% lay over the mean of the two neighbouring charges in HSE06, and a neutral H atom by 1.7 to 3.2 eV. In eight small radicals in r²SCAN, each element's largest principal values were on average within 3% of those of PySCF with all electrons. In another, whose spin lies in a p orbital of O, r²SCAN's isotropic part there was 50% too large, and HSE06's 4%. At a Zn with spin in its d shell, the core's term that is left out can exceed the isotropic coupling. In six defects' cells in r²SCAN, four k-points moved the largest isotropic coupling by at most 3%, though in three the gap closed, so a larger cell, which wasn't tried, might not hold the electron so. LAK's and HSE06's values are at r²SCAN's structure, and would differ at their own. No second code has repeated a film. Against the largest principal values at ten nuclei, of interstitial Zn in ZnSe, H in CaF₂, muonium in MgO and the radicals ZnH, GaO and InO, HSE06's median miss was 5%, with eight within 30%, which passes our bars of 15% and three quarters. r²SCAN's was 5%, and LAK's 6%. But the only Ga and In among them, in GaO and InO, were 46 and 68% too small in HSE06, 30 and 44% in r²SCAN, and 10 and 12% in LAK. We found no measured coupling of a vacancy, or in a film. Sites with no such form, which can be most of them, give no value. Two sites that lead to one form count once, and a quantity is over those that have it in all its methods. The methods share their atoms, so they can agree on a difference that is only the sample's scatter."], "members": [{"member": "In:Ga:Zn = 1:0:2, cooled at 10 K/ps", "note": "Over 5 values, with a standard error of about 35. In 3, the form is shallow in r²SCAN, and may ionise in a larger cell. In 1, the form lies over another that a wider search found at its site.", "r²SCAN": 173.0, "LAK": 174.0, "HSE06": 184.0}, {"member": "In:Ga:Zn = 1:1:2, cooled at 30 K/ps", "note": "Over 4 values, with a standard error of about 33. In 1, the form lies over another that a wider search found at its site. In 3, the form is shallow in r²SCAN, and may ionise in a larger cell.", "r²SCAN": 268.0, "LAK": 278.0, "HSE06": 284.0}], "agreement": {"margin": 49.0, "all methods": {"on_each_member's_sign": {"agree": 2, "disagree": 0}, "on_each_pair's_order": {"agree": 1, "disagree": 0}}, "LAK against r²SCAN": {"on_each_member's_sign": {"agree": 2, "disagree": 0}, "on_each_pair's_order": {"agree": 1, "disagree": 0}, "mean_difference": 5.5, "mean_absolute_difference_as_percent_of_the_mean_size": 2.5, "mean_absolute_difference_in_changes_between_members_as_percent_of_their_mean_size": 9.5}, "HSE06 against r²SCAN": {"on_each_member's_sign": {"agree": 2, "disagree": 0}, "on_each_pair's_order": {"agree": 1, "disagree": 0}, "mean_difference": 13.5, "mean_absolute_difference_as_percent_of_the_mean_size": 6.1, "mean_absolute_difference_in_changes_between_members_as_percent_of_their_mean_size": 5.3}}}, {"quantity": "the mean over a film of ⁶⁹Ga's isotropic coupling at the metal with the most spin at charge +1, in MHz", "methods_and_checks": ["Plane-wave PAW DFT in VASP 6.6.1, with the potentials In_d, Ga_d_GW, Zn, O and H, at 450 eV, in a periodic amorphous cell of about 72 metal atoms, made self-consistent at the one k-point (¼, ¼, ¼). Each run begins with a rough one in PBEsol, which in a charged cell gives a BRMIX warning, as it starts from neutral atoms. Every run is a single point at a structure that r²SCAN relaxed in our DFT code, in a cell that a learned potential had quenched. A defect's structure is a minimum from a search about one site. It needn't be the lowest there, nor its charge the stable one. The cell has one defect for about 100 O, and a uniform background cancels any charge. Its O are matched to the perfect film's by the least movement, which also names any vacant site, and a distance from the defect is from the nearest of that site and its H. r²SCAN and LAK are meta-GGAs, and HSE06 is a screened hybrid. A hyperfine coupling, as ESR or ENDOR sees it, is between the cell's one unpaired electron and a nucleus, with the atoms at rest, scalar relativity and no spin–orbit coupling. It has an isotropic (Fermi contact) part and a dipolar one, and its principal values include both. The core's polarisation is included for O, and left out for the metals. The nuclear g-factors are 5.586 for ¹H, −0.758 for ¹⁷O, 1.231 for ¹¹⁵In, 1.344 for ⁶⁹Ga and 0.350 for ⁶⁷Zn, from PySCF's table. An atom's spin is that within its own sphere, so the atoms' spins add up to less than one, and H's small sphere holds only about 37% of a neutral H atom's. The spread is the share of the atoms over which the spin lies, by the participation ratio of their spins' sizes. The pattern's standard deviation is that in field of all the ESR lines together, resolved splittings included, from the couplings of all the cell's In, Ga and H, taken as those isotopes, over all directions, at a g of 2 and in a much greater field. It isn't one line's width, and where one nucleus gives most of it, ESR may see separate lines. In, Ga and Zn count as bonded to O within 2.65, 2.35 and 2.5 Å, and to H within 2.45, 2.2 and 2.25, and H to O within 1.3. Such a form is almost never the stable one, and many sites have none. Of about 2,100, 99% lay over the mean of the two neighbouring charges in HSE06, and a neutral H atom by 1.7 to 3.2 eV. In eight small radicals in r²SCAN, each element's largest principal values were on average within 3% of those of PySCF with all electrons. In another, whose spin lies in a p orbital of O, r²SCAN's isotropic part there was 50% too large, and HSE06's 4%. At a Zn with spin in its d shell, the core's term that is left out can exceed the isotropic coupling. In six defects' cells in r²SCAN, four k-points moved the largest isotropic coupling by at most 3%, though in three the gap closed, so a larger cell, which wasn't tried, might not hold the electron so. LAK's and HSE06's values are at r²SCAN's structure, and would differ at their own. No second code has repeated a film. Against the largest principal values at ten nuclei, of interstitial Zn in ZnSe, H in CaF₂, muonium in MgO and the radicals ZnH, GaO and InO, HSE06's median miss was 5%, with eight within 30%, which passes our bars of 15% and three quarters. r²SCAN's was 5%, and LAK's 6%. But the only Ga and In among them, in GaO and InO, were 46 and 68% too small in HSE06, 30 and 44% in r²SCAN, and 10 and 12% in LAK. We found no measured coupling of a vacancy, or in a film. Sites with no such form, which can be most of them, give no value. Two sites that lead to one form count once, and a quantity is over those that have it in all its methods. The methods share their atoms, so they can agree on a difference that is only the sample's scatter."], "members": [{"member": "In:Ga:Zn = 1:1:2, cooled at 30 K/ps", "note": "Over 18 values, with a standard error of about 101. In 1, the form relaxes to another structure in HSE06. In 5, the form is shallow in r²SCAN, and may ionise in a larger cell. In 3, the form lies over another that a wider search found at its site.", "r²SCAN": 1362.0, "LAK": 1400.0, "HSE06": 1396.0}, {"member": "In:Ga:Zn = 1:3:2, cooled at 10 K/ps", "note": "Over 26 values, with a standard error of about 142. In 1, the form is shallow in r²SCAN, and may ionise in a larger cell. In 6, the form lies over another that a wider search found at its site.", "r²SCAN": 1646.0, "LAK": 1693.0, "HSE06": 1685.0}], "agreement": {"margin": 201.0, "all methods": {"on_each_member's_sign": {"agree": 2, "disagree": 0}, "on_each_pair's_order": {"agree": 1, "disagree": 0}}, "LAK against r²SCAN": {"on_each_member's_sign": {"agree": 2, "disagree": 0}, "on_each_pair's_order": {"agree": 1, "disagree": 0}, "mean_difference": 42.5, "mean_absolute_difference_as_percent_of_the_mean_size": 2.8, "mean_absolute_difference_in_changes_between_members_as_percent_of_their_mean_size": 3.2}, "HSE06 against r²SCAN": {"on_each_member's_sign": {"agree": 2, "disagree": 0}, "on_each_pair's_order": {"agree": 1, "disagree": 0}, "mean_difference": 36.5, "mean_absolute_difference_as_percent_of_the_mean_size": 2.4, "mean_absolute_difference_in_changes_between_members_as_percent_of_their_mean_size": 1.8}}}]}